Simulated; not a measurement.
{"formula": "Bi6IrO12", "space_group": "R-3", "property": "band gap", "method": {"name": "HSE06, without phonons or spin–orbit coupling", "program": "dft", "known_error": "In our one test on a magnet of a 4d or 5d metal HSE06's gap was about 2 eV wider than the measured one, and in 44 magnetic insulators of 3d metals it missed by 0.7 eV on average."}, "notes": ["Whether the gap is direct is judged in the zone of the magnetic cell, which is twice as large as the crystal's primitive cell and folds its bands.", "Spin–orbit coupling, which is left out, may narrow or close this gap.", "In our tests on 266 insulators with bismuth, it took 0.45 eV off the gap in the median, and up to 1.7.", "HSE06 with spin–orbit coupling isn't set up here for magnets.", "The remaining notes are on the crystal's structure and ground state.", "The ground state's band edges weren't searched for again with spin–orbit coupling, so its gap with that may be too wide. The ground state's two gaps alone don't show whether spin–orbit coupling has inverted the bands.", "The magnetic orders were compared without spin–orbit coupling, which is strong on Ir, and can change which is lowest.", "r²SCAN can choose the wrong magnetic order, or give one to a crystal that really has none."], "structure": {"cell": {"a": 10.344, "c": 9.329}, "sites": [["Bi", "18f", 0.0484, 0.2416, 0.6583], ["Ir", "3a", 0, 0, 0], ["O", "18f", 0.0399, 0.2027, 0.3888], ["O", "18f", 0.0452, 0.1748, 0.8856]], "relaxed_in": "r²SCAN", "starting_structure": "a calculated one from the Alexandria database"}, "values": {"band_gap_eV": 1.48, "gap_type": "indirect", "least_direct_gap_eV": 1.57, "band_gap_with_spin_orbit_eV": null}, "ground_state": {"method": "r²SCAN", "program": "dft", "energy_above_hull_meV_per_atom": 17, "band_gap_eV": 0.63, "band_gap_with_spin_orbit_eV": 0.5, "magnetic_order": "antiferromagnetic"}, "run_times": {"this_property": ["HSE06 single point with band energies (38 atoms, 3×3×3 k-mesh, bands at 4 k-points, spin-polarised): 91 s on 32 vCPUs (AMD EPYC)."]}}